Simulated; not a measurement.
{"formula": "Sr6Sc2Al4O15", "space_group": "C2", "property": "point defect", "of": {"defect": "Mg on Al's site", "site": ["Al", "4c", 0.1923, 0.0352, 0.7552]}, "method": {"name": "HSE06 supercell at one k-point, with the atoms held where r²SCAN left them after a search in PBEsol, and corrected for its size", "program": "VASP 6.6.1, with our DFT code for the band gap and the permittivities, and pydefect 0.10.1 for the correction", "known_error": "Only two deep acceptors' levels were checked, which were 0.06 and 0.13 eV deeper than measured; it binds localised holes less deeply than our study in r²SCAN, by up to 2 eV in the widest gaps."}, "notes": ["This Mg has no valence electron left to give once the defect's charge is −1, so at +1 the further holes are on the host's atoms. Only the nearest neighbours are listed, so longer bonds may be left out.", "The remaining notes are on the crystal's structure and ground state.", "The gap in r²SCAN is typically 20 to 30% too narrow, by our tests."], "caution": "Some of these results are doubtful; see the notes after them.", "structure": {"cell": {"a": 17.215, "b": 5.626, "c": 7.559, "beta": 91.33}, "sites": [["Sr", "2a", 0, 0, 0], ["Sr", "2b", 0, 0.9401, 0.5], ["Sr", "4c", 0.1621, 0.5464, 0.9722], ["Sr", "4c", 0.1736, 0.5268, 0.4983], ["Sc", "4c", 0.1583, 0.0263, 0.2489], ["Al", "4c", 0.0153, 0.5007, 0.2283], ["Al", "4c", 0.1923, 0.0352, 0.7552], ["O", "2a", 0, 0.4846, 0], ["O", "4c", 0.0549, 0.2225, 0.2779], ["O", "4c", 0.0707, 0.6064, 0.6894], ["O", "4c", 0.0874, 0.7222, 0.2537], ["O", "4c", 0.1401, 0.03, 0.9535], ["O", "4c", 0.1616, 0.0296, 0.5303], ["O", "4c", 0.2383, 0.3012, 0.2278], ["O", "4c", 0.2472, 0.3006, 0.7664]], "relaxed_in": "r²SCAN", "starting_structure": "a guess, made by putting other elements into another crystal's structure, and relaxing or resizing it with learned potentials"}, "values": {"host_band_gap_eV": 5.78, "stable_charges": [1, -1], "further_charges_may_be_stable": true, "transition_levels": [{"charges": "+1/-1", "above_valence_band_eV": 0.95, "below_conduction_band_eV": 4.82}]}, "ground_state": {"method": "r²SCAN", "program": "our DFT code", "energy_above_hull_meV_per_atom": 0, "magnetic_order": "none"}, "notes_on_the_results": {"notes": ["Charges from +3 to −1 were calculated, in a supercell of 108 atoms whose images lie 11.7 Å apart. There, at one mean-value k-point, away from Γ, VASP relaxed 16 defect structures with PBEsol, and then, with r²SCAN, the best at each charge that the defect held. A relaxation stops, often at its first step in the second functional, once it is predicted to gain under 4 meV more in the first or 8 meV in the second, and that gain is counted. One that runs out of steps may have up to 50 meV left. The size correction (after Kumagai and Oba) uses a static permittivity of 13.2 to 18.2 by axis. Of two sites it is on the one that is lowest at a charge of −1, by 0.45 eV in PBEsol. Its other charges were started only there, and on another site its levels may differ.", "VASP then ran HSE06 on four of the defect's structures and on the perfect cell, with the atoms held. Those are the states that were stable in r²SCAN or might become so, and the hybrid hasn't tested any other charge. The valence-band top is the perfect cell's highest level, moved by r²SCAN's step from its k-point to the true top, and the gap of 5.8 eV is HSE06's by our DFT code.", "As the Fermi level rises through the gap, the defect's charge goes from +1 to −1. (+1/−1) lies 0.95 eV above the valence-band top and 4.82 eV below the conduction-band bottom. It takes more than one electron at once, but there the charge 0 lies 0.07 eV higher, so near that a negative U isn't shown.", "Counting from the valence-band top, the study from r²SCAN's energies, in the same gap, has (+1/0) unsettled at 0.38 eV; (0/−1) at 1.39 eV. That study's energy at a charge of 0 isn't plain r²SCAN's, whose self-interaction tends to spread a carrier. The trapped hole's energy is taken from its orbital, as calculated in the same structure without that carrier.", "At a charge of −1, it has 4 O at 1.91 to 1.94 Å, where Al had 4 O at 1.77 Å. At a charge of +1, it has 5 O at 1.87 to 2.14 Å, where Al had 4 O at 1.77 Å, and lies 0.7 Å off the site, and one O atom has moved 1.0 Å off its site, and two O have formed a bond of 1.53 Å.", "With self-interaction taken out, the study in r²SCAN traps a hole 1.39 eV from the valence-band top, at a charge of 0. Methods can differ by half an eV or more on such a carrier, even on one structure.", "HSE06 often makes so wide a gap too narrow, by a few tenths of an eV or, in the widest, by over 2 eV, so levels may lie further from one edge or both than is given, and one just inside the true gap may be missed."]}, "run_times": {"this_property": ["Our DFT code, r²SCAN single point (27 atoms, 24 k-points): 25 s on 4 vCPUs (Intel Xeon).", "Our DFT code, HSE06 single point with band energies (27 atoms, 15 k-points, bands at 2 k-points): 97 s on 16 vCPUs (Intel Xeon).", "Our DFT code, r²SCAN single point with band energies (27 atoms, 50 k-points, bands at 4 k-points): 13 s on 16 vCPUs (Intel Xeon).", "Our DFT code, r²SCAN DFPT Γ-point phonons, permittivity and Born charges with their ground state (27 atoms, 24 k-points, further k-points of its own for the field's response): 82 s on 16 vCPUs (Intel Xeon).", "pydefect, finite-size charge corrections, 28 runs: 2 to 4 s each on 4 vCPUs, summing to 74 s.", "Its runs, timed or not, include those on the perfect crystal, and the semilocal search for the defect's structures."]}}